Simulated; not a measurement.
{"formula": "LaV3O9", "space_group": "P2_1/m", "property": "barrier to an ion's migration", "of": {"ion": "La", "charge": 3, "mechanism": "interstitial", "path": "the easiest"}, "method": {"name": "r²SCAN in a supercell, on paths from nudged elastic bands in the learned potential PET-OMat", "program": "The DFT code, with UPET 0.3.1 and ASE 3.30 for the paths", "known_error": "For insulators' own interstitials we have compared only four barriers with measurements, and plain r²SCAN was 0.2 to 0.4 eV too low for F in three fluorites, and 0.06 for Ag in AgBr; the highest of those barriers is about 1.0 eV."}, "notes": ["The barrier is the least energy, above the lowest form of one isolated interstitial, at which the hops that were found join into an endless path. The energy to make the interstitial, its binding to other defects, and zero-point motion are left out.", "The potential's own figures and the hops' lengths come from structures that the learned potential PET-OMat relaxed and DFT didn't. The potential was trained on PBE, and has no notion of charge.", "Within one search, any second potential only recalculates the energies, with no atom moved, and its figures aren't given here.", "The search follows a limited number of forms and hops, and can miss a lower path.", "Fixed settings of the search for hops, unless a run says otherwise: BFGS relaxes the defect's forms to 0.015 eV/Å or for 150 steps, whichever comes first. Each hop is first relaxed halfway along, in up to 5 of the roomiest ways past the atoms in between. Only hops that may bear on a barrier, and a few more, get a band, by one of those ways. Another way gets one only if its middle lies below that band's top, so a lower way can be missed. A band starts with 5 to 9 images between its ends, and has springs of 1 eV/Å² and the improved tangent. FIRE moves it to 0.3 eV/Å or for 25 steps, and then, with its top image climbing and looser limits for the others, to 0.04 eV/Å or for 80 steps. A band that passes a resting place is split there. A top image that hasn't settled is then moved on its own, by BFGS. A hop is given up if its ends relax to other places, if over 0.12 eV/Å is left on its top image, or if an atom jumps over 2.2 Å between images. In a larger cell BFGS relaxes each form and saddle to 0.01 eV/Å or for 110 steps, with a saddle kept from moving along its band. Any band still running 120 minutes into the search is stopped, and so is any relaxation at 180 minutes.", "Fixed settings of DFT's correction of a hop: it takes up to 10 quasi-Newton steps, which start from the potential's force constants and move no atom over 0.2 Å. They end once the next is predicted to change the energy by under 0.02 eV, or 0.06 after the last that is allowed, and that change is added. A saddle whose first forces reach 0.15 eV/Å (rms) is also tested by a step off it, if any step is left.", "The remaining notes are on the crystal's structure and ground state.", "In our tests on thirteen oxides of pentavalent V, the gap in r²SCAN was from 13% narrower than the measured one to 30% wider, and more often wider."], "caution": "Some of these results are doubtful; see the notes after them.", "structure": {"cell": {"a": 4.974, "b": 9.489, "c": 7.44, "beta": 100.25}, "sites": [["La", "2e", 0.0784, 0.25, 0.0009], ["V", "2e", 0.7358, 0.25, 0.3487], ["V", "4f", 0.4441, 0.5725, 0.3011], ["O", "2e", 0.0654, 0.25, 0.3532], ["O", "2e", 0.6141, 0.25, 0.125], ["O", "2e", 0.7165, 0.25, 0.723], ["O", "4f", 0.2227, 0.0089, 0.1442], ["O", "4f", 0.2817, 0.1096, 0.7815], ["O", "4f", 0.3883, 0.5926, 0.5598]], "relaxed_in": "r²SCAN", "starting_structure": "a calculated one from the Materials Project"}, "values": {"barrier_eV": 2.17, "path_crosses_the_crystal": "along b", "hops_calculated_in_DFT": [{"between": "two like interstitial sites", "length_Å": 4.75, "direction": "along b", "saddle_above_the_lowest_form_eV": 2.17}], "neighbours_of_the_moving_ion": {"at_the_limiting_saddle": "5 O at 2.25 to 2.45 Å, 1 more O at 2.91 Å and 4 V at 2.99 to 3.28 Å", "nearest_other_atom_there": "O at 3.02 Å"}, "by_the_learned_potential_alone": {"barrier_without_size_correction_eV": 1.26, "energies_along_the_limiting_hop_without_size_correction_eV": [0.01, 0.11, 0.54, 1.03, 1.26, 1.2, 1.15, 1.09, 0.71, 0.23, 0.0], "limiting_hop_bows_by_Å": 0.5}}, "ground_state": {"method": "r²SCAN", "program": "dft", "energy_above_hull_meV_per_atom": 14, "magnetic_order": "none"}, "notes_on_the_results": {"notes": ["The supercell has 78 atoms and repeats every 9.5 Å, with the crystal's lattice held. The interstitial is made by adding La³⁺, against a uniform background charge, so no polaron goes with it. A real interstitial may take a lower charge than that. PET-MAD was tried first, but didn't reach the saddle of a hop that might decide the barrier.", "As the potential relaxes it in this supercell, without DFT, the interstitial is at (0.00, 0.00, 0.50), with 7 O at 2.25 to 2.60 Å, 1 more O at 2.64 Å and 6 V at 3.15 to 3.29 Å.", "The barrier isn't corrected for the strain between the defect and its periodic copies, which is often worth 0.1 eV. The potential's correction, from a cell of 312 atoms (17.6 Å), wasn't applied, since the potential misses r²SCAN's energy for a form or saddle here by over 0.2 eV.", "On the potential's interstitial and saddle, r²SCAN found forces of 0.95 eV/Å (rms). Relaxing them in r²SCAN moved atoms by up to 0.29 Å. That took 4 steps for the interstitial and 7 steps for the saddle.", "Of 2 candidate hops, the potential has a finished band for 1. Those with no finished band include one of 4.97 Å along a, whose roughly relaxed middle lies at 2.11 eV.", "Joining hops into one network in all three directions takes 2.47 eV with a size correction, by a calculation that rests partly on structures which only the potential PET-MAD relaxed. As the potential PET-MAD relaxes it, the path of the 2.47 eV hop bows 2.8 Å, so there may be other ways between its ends, which weren't followed.", "PET-OMat learned the oxides and fluorides of V with a Hubbard U."]}, "run_times": {"this_property": ["The learned potential PET-MAD, relaxations and nudged elastic bands for an interstitial's hops, then single points of the smaller cell in PET-OMat (79 atoms, at least 15 paths, minima and saddles relaxed again with 313 atoms): 2.2 h on 16 vCPUs (AMD EPYC).", "The learned potential PET-OMat, relaxations and nudged elastic bands for an interstitial's hops, then single points of the smaller cell in PET-MAD (79 atoms, at least 1 path, minima and saddles relaxed again with 313 atoms): 5.2 min on 16 vCPUs (Intel Xeon).", "The learned potential PET-OMat, finite-difference Hessian to precondition DFT's steps, 2 runs (79 atoms): 51 to 56 s each on 4 vCPUs (AMD EPYC).", "r²SCAN single point, 13 runs (79 atoms, 1 k-point, charged cell): 20 to 32 s each on 4 vCPUs (AMD EPYC), summing to 5.6 min.", "Together these used 37 vCPU-hours."]}}